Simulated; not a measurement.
{"material": "amorphous Si₀.₉Ti₀.₁O₁.₇₁N₀.₁₉ on Si₃Ge", "family": "amorphous insulators on silicon, germanium and other cubic channels", "design": {"channel": "Si3Ge", "host": "Si", "guest": "Ti", "share": 0.1, "nitrogen": 0.1}, "what": "one cell of amorphous Si₀.₉Ti₀.₁O₁.₇₁N₀.₁₉", "formula": "Ti4N8O68Si36", "method": "Quenched from the melt with the learned potential PET-MAD, which also gave the vibrations, and relaxed with its cell in r²SCAN (our DFT code). The gap with vibrations is from one snapshot, so its difference from the gap at rest is noisy. A gap is at Γ. It passes over one filled level for every 20 anions, and up to as many empty ones that are spread over fewer than ten atoms. The optical permittivity is from r²SCAN in VASP.", "check_against_measurements": {"summary": "This method failed its check, against internal photoemission from one group on 12 channels and photoemission from seven groups on silicon. Between channels, a change in the insulator's conduction edge over the channel's valence edge was 0.68 eV off (root mean square), where 0.5 was allowed and predicting no change gives 0.70. A change of insulator was 0.69 eV off for electrons, against 0.64, and 0.87 for holes, against 0.92. Without silica, both were about twice as far off as predicting no change. Against internal photoemission, the conduction edges of insulators other than silica lay 0.5 eV too low on silicon, on average, and 0.5 eV too high on germanium. Barriers for holes were 0.7 eV too high on average, and Al₂O₃'s and HfO₂'s on silicon 0.9 to 2.3 eV too high. Nine of the alloy channels weren't compared, SiGe among them. The channel's gap, which the barrier for electrons subtracts, is unchecked, as are the density, the permittivity and the bonds.", "properties": {}}, "caveats": ["By our own rule, a cell is partly crystallised if its cations' strongest Bragg peak is over half a perfect crystal's. Glassy ones have 0.15 to 0.4 of it, and some lie between.", "The hybrid's gaps of these glasses can miss those of real films by about 2 eV either way. Silica's is 9.9 eV against a measured 8.9 (Afanas'ev and Stesmans, 2000)."], "quench_ps": 14.1, "partly_crystallised": false, "density_g_cm3": 2.382, "optical_permittivity_zz": 2.455, "gap_ev": {"r2scan": 4.061, "hse06": 5.279, "dielectric_dependent_pbe0": 7.639, "dielectric_dependent_pbe0_with_vibrations": 6.92}, "cations": {"Si": {"anions_around": 4.0, "median_bond_angstrom": 1.626}, "Ti": {"anions_around": 4.5, "median_bond_angstrom": 1.831}}, "largest_force_left_ev_angstrom": 0.019, "structure_from_learned_potential": {"lattice_angstrom": [[11.894, 0.0, 0.0], [0.0, 11.894, 0.0], [0.0, 0.0, 11.894]], "sites_fractional": [["O", 0.7919, 0.2923, 0.172], ["N", 0.0638, 0.3519, 0.8816], ["O", 0.6876, 0.6235, 0.4095], ["O", 0.4234, 0.339, 0.0752], ["Si", 0.2093, 0.596, 0.4894], ["O", 0.6173, 0.2796, 0.983], ["O", 0.5333, 0.0424, 0.9948], ["Si", 0.9028, 0.9788, 0.1375], ["Si", 0.7866, 0.2431, 0.7654], ["Si", 0.5995, 0.8743, 0.5117], ["O", 0.2338, 0.1981, 0.8163], ["Si", 0.5986, 0.6469, 0.9846], ["Si", 0.0996, 0.959, 0.292], ["O", 0.3992, 0.8866, 0.0867], ["Si", 0.9441, 0.0813, 0.6947], ["O", 0.7928, 0.3877, 0.3644], ["Si", 0.7837, 0.7189, 0.4232], ["Si", 0.7417, 0.3971, 0.2403], ["Si", 0.9358, 0.3383, 0.949], ["Si", 0.9389, 0.0708, 0.4468], ["O", 0.2757, 0.4991, 0.1758], ["O", 0.8508, 0.1745, 0.669], ["O", 0.8942, 0.1067, 0.1806], ["O", 0.8982, 0.7097, 0.3414], ["Si", 0.2848, 0.8549, 0.7409], ["Si", 0.1126, 0.2515, 0.7875], ["O", 0.3925, 0.0979, 0.1601], ["N", 0.7002, 0.839, 0.4087], ["O", 0.6043, 0.3785, 0.2321], ["O", 0.336, 0.7096, 0.2016], ["O", 0.3966, 0.7954, 0.6886], ["Si", 0.901, 0.3148, 0.4068], ["O", 0.0275, 0.9389, 0.1769], ["O", 0.3999, 0.3292, 0.2969], ["O", 0.31, 0.0559, 0.9704], ["N", 0.1061, 0.6498, 0.2375], ["Si", 0.4297, 0.7154, 0.5798], ["Si", 0.4067, 0.7513, 0.0923], ["N", 0.5379, 0.4476, 0.4443], ["O", 0.8959, 0.9753, 0.0029], ["O", 0.4806, 0.8072, 0.49], ["O", 0.9794, 0.036, 0.572], ["O", 0.0393, 0.1376, 0.7723], ["O", 0.3048, 0.6606, 0.5609], ["O", 0.2258, 0.1987, 0.2693], ["Si", 0.894, 0.6682, 0.661], ["O", 0.8545, 0.984, 0.391], ["O", 0.6738, 0.1719, 0.7896], ["O", 0.926, 0.6455, 0.0903], ["O", 0.5553, 0.5174, 0.9935], ["N", 0.9921, 0.2882, 0.2914], ["O", 0.2329, 0.9795, 0.2671], ["Ti", 0.5595, 0.3867, 0.0683], ["Si", 0.1513, 0.4241, 0.9741], ["O", 0.2142, 0.3291, 0.0481], ["O", 0.869, 0.1879, 0.444], ["Ti", 0.6806, 0.7823, 0.7769], ["N", 0.0599, 0.0769, 0.3663], ["O", 0.091, 0.6603, 0.4629], ["O", 0.3547, 0.69, 0.9826], ["O", 0.7982, 0.9129, 0.198], ["Si", 0.5473, 0.0869, 0.391], ["Si", 0.8265, 0.5594, 0.0565], ["O", 0.7335, 0.6387, 0.0004], ["Si", 0.0876, 0.8011, 0.7686], ["O", 0.1359, 0.6944, 0.0206], ["O", 0.0783, 0.8459, 0.3624], ["O", 0.8653, 0.454, 0.9775], ["N", 0.2138, 0.7528, 0.8222], ["O", 0.9762, 0.2736, 0.062], ["O", 0.5695, 0.2209, 0.3949], ["O", 0.8538, 0.2525, 0.8836], ["O", 0.1153, 0.3143, 0.6687], ["O", 0.5386, 0.7157, 0.0874], ["Si", 0.7439, 0.9442, 0.3212], ["Si", 0.0884, 0.371, 0.5506], ["Si", 0.1061, 0.2112, 0.3433], ["Si", 0.2494, 0.6132, 0.246], ["O", 0.013, 0.7247, 0.6874], ["O", 0.4413, 0.1665, 0.826], ["Si", 0.9168, 0.2386, 0.1763], ["Si", 0.3226, 0.0994, 0.8419], ["O", 0.0719, 0.4912, 0.0647], ["Si", 0.5205, 0.3462, 0.3585], ["O", 0.7946, 0.6902, 0.7509], ["Si", 0.8401, 0.443, 0.6152], ["O", 0.2752, 0.5778, 0.3725], ["O", 0.4102, 0.0742, 0.3694], ["O", 0.7593, 0.8631, 0.8798], ["Si", 0.6153, 0.5441, 0.501], ["Ti", 0.5711, 0.1599, 0.8999], ["O", 0.8864, 0.9866, 0.7697], ["Si", 0.0585, 0.6213, 0.1045], ["O", 0.1345, 0.2808, 0.4566], ["N", 0.9442, 0.3851, 0.5239], ["O", 0.5334, 0.6245, 0.5871], ["O", 0.001, 0.8389, 0.8685], ["O", 0.578, 0.7067, 0.8639], ["O", 0.9208, 0.5363, 0.6714], ["O", 0.6421, 0.8478, 0.6405], ["Si", 0.2329, 0.6614, 0.9296], ["O", 0.223, 0.5242, 0.9098], ["O", 0.6393, 0.0327, 0.3015], ["O", 0.77, 0.5098, 0.1718], ["Si", 0.8863, 0.9128, 0.883], ["Si", 0.3171, 0.0863, 0.2714], ["Si", 0.0367, 0.7157, 0.35], ["O", 0.7273, 0.5005, 0.5701], ["O", 0.5733, 0.0098, 0.5014], ["O", 0.8457, 0.7149, 0.5443], ["Ti", 0.3071, 0.3507, 0.1721], ["O", 0.1681, 0.4803, 0.5459], ["O", 0.7853, 0.3671, 0.7143], ["O", 0.1592, 0.8878, 0.686], ["O", 0.3278, 0.9815, 0.7734], ["Si", 0.4116, 0.0167, 0.0518]]}, "structure_after_r2scan": {"lattice_angstrom": [[11.591, 0.207, 0.239], [0.207, 11.872, 0.007], [0.239, 0.007, 12.182]], "sites_fractional": [["O", 0.7928, 0.297, 0.173], ["N", 0.0773, 0.3495, 0.8838], ["O", 0.6861, 0.6215, 0.4161], ["O", 0.4418, 0.3378, 0.0885], ["Si", 0.2086, 0.5943, 0.4816], ["O", 0.6272, 0.2809, 0.9732], ["O", 0.5474, 0.0419, 0.9936], ["Si", 0.902, 0.9776, 0.1391], ["Si", 0.8032, 0.2452, 0.7704], ["Si", 0.5873, 0.8773, 0.5155], ["O", 0.2579, 0.2123, 0.8039], ["Si", 0.5999, 0.6467, 0.9788], ["Si", 0.1002, 0.9553, 0.286], ["O", 0.3962, 0.8912, 0.0729], ["Si", 0.968, 0.082, 0.6957], ["O", 0.789, 0.3924, 0.3618], ["Si", 0.7787, 0.7182, 0.4289], ["Si", 0.7326, 0.3977, 0.2443], ["Si", 0.9469, 0.3345, 0.9534], ["Si", 0.9383, 0.0689, 0.4522], ["O", 0.2844, 0.504, 0.17], ["O", 0.883, 0.1884, 0.6742], ["O", 0.8919, 0.1067, 0.1802], ["O", 0.8935, 0.7095, 0.3436], ["Si", 0.2743, 0.8569, 0.7493], ["Si", 0.1277, 0.2564, 0.7804], ["O", 0.4003, 0.0952, 0.1576], ["N", 0.6945, 0.8404, 0.4152], ["O", 0.5959, 0.371, 0.2391], ["O", 0.3316, 0.7182, 0.1961], ["O", 0.3844, 0.7931, 0.6881], ["Si", 0.8972, 0.3158, 0.4075], ["O", 0.0321, 0.9386, 0.1723], ["O", 0.3854, 0.3356, 0.3037], ["O", 0.3212, 0.0739, 0.9675], ["N", 0.1043, 0.6437, 0.2372], ["Si", 0.4188, 0.7153, 0.5797], ["Si", 0.4028, 0.7563, 0.0858], ["N", 0.5293, 0.4518, 0.4414], ["O", 0.8863, 0.969, 0.0084], ["O", 0.4699, 0.8087, 0.4932], ["O", 0.9836, 0.0311, 0.5722], ["O", 0.0717, 0.134, 0.762], ["O", 0.2947, 0.6601, 0.5581], ["O", 0.2244, 0.1943, 0.2635], ["Si", 0.8914, 0.6695, 0.6596], ["O", 0.8517, 0.9839, 0.402], ["O", 0.6994, 0.1598, 0.7926], ["O", 0.9176, 0.6316, 0.1085], ["O", 0.5603, 0.5164, 0.9887], ["N", 0.9907, 0.2856, 0.2913], ["O", 0.2367, 0.9736, 0.2572], ["Ti", 0.5785, 0.3882, 0.0671], ["Si", 0.1634, 0.4211, 0.9733], ["O", 0.2334, 0.3283, 0.0435], ["O", 0.8668, 0.1899, 0.45], ["Ti", 0.6709, 0.7961, 0.776], ["N", 0.059, 0.0721, 0.3642], ["O", 0.0853, 0.6582, 0.4586], ["O", 0.3504, 0.6946, 0.9817], ["O", 0.8021, 0.9123, 0.2097], ["Si", 0.5374, 0.0892, 0.3961], ["Si", 0.8208, 0.5554, 0.0583], ["O", 0.7387, 0.6402, 0.9921], ["Si", 0.0762, 0.7945, 0.7721], ["O", 0.1252, 0.6898, 0.0227], ["O", 0.0771, 0.8424, 0.3547], ["O", 0.8692, 0.4495, 0.9836], ["N", 0.2053, 0.7514, 0.8267], ["O", 0.9846, 0.2675, 0.0636], ["O", 0.5531, 0.2229, 0.4031], ["O", 0.8681, 0.2534, 0.885], ["O", 0.1137, 0.3237, 0.6666], ["O", 0.5376, 0.7151, 0.0822], ["Si", 0.7443, 0.9449, 0.331], ["Si", 0.0879, 0.3678, 0.5454], ["Si", 0.105, 0.2059, 0.3428], ["Si", 0.2532, 0.6163, 0.2423], ["O", 0.0148, 0.7192, 0.6839], ["O", 0.464, 0.1508, 0.8142], ["Si", 0.9199, 0.2373, 0.1773], ["Si", 0.3353, 0.1029, 0.8377], ["O", 0.0775, 0.4838, 0.067], ["Si", 0.5086, 0.349, 0.3607], ["O", 0.7929, 0.7056, 0.7517], ["Si", 0.8338, 0.4412, 0.6177], ["O", 0.282, 0.5868, 0.3663], ["O", 0.4026, 0.0715, 0.3651], ["O", 0.7426, 0.8894, 0.8689], ["Si", 0.6078, 0.5413, 0.5013], ["Ti", 0.5868, 0.1557, 0.8974], ["O", 0.9055, 0.0001, 0.7818], ["Si", 0.0559, 0.6126, 0.1101], ["O", 0.1309, 0.2692, 0.4564], ["N", 0.9405, 0.3863, 0.5209], ["O", 0.5252, 0.6231, 0.5881], ["O", 0.9781, 0.8223, 0.8685], ["O", 0.5757, 0.7114, 0.8642], ["O", 0.9112, 0.5359, 0.6709], ["O", 0.6289, 0.8515, 0.6405], ["Si", 0.2293, 0.6616, 0.932], ["O", 0.2303, 0.5245, 0.9106], ["O", 0.6391, 0.0371, 0.3109], ["O", 0.7393, 0.5047, 0.1605], ["Si", 0.8766, 0.9194, 0.8852], ["Si", 0.3175, 0.0811, 0.2648], ["Si", 0.0341, 0.7135, 0.3477], ["O", 0.7159, 0.4903, 0.5716], ["O", 0.5569, 0.0129, 0.5054], ["O", 0.8412, 0.7124, 0.5458], ["Ti", 0.3115, 0.3531, 0.1719], ["O", 0.1713, 0.4729, 0.5273], ["O", 0.7823, 0.3687, 0.7213], ["O", 0.1455, 0.8918, 0.7001], ["O", 0.3216, 0.9799, 0.7817], ["Si", 0.4189, 0.0213, 0.0461]]}, "run_times": ["r²SCAN and HSE06 on the channel's crystal in our DFT code (8 atoms): 120 s on 16 vCPUs (Intel Xeon).", "melt, quench and vibrations of the glass with PET-MAD, 6 runs (116 atoms): 2,760 to 3,113 s each on 4 vCPUs (AMD EPYC).", "r²SCAN relaxation of the glass in our DFT code, 6 runs (116 atoms): 142 to 260 s each on 16 vCPUs (AMD EPYC).", "levels of the glass in our DFT code, once with HSE06 and twice with dielectric-dependent PBE0, 6 runs (116 atoms): 180 to 379 s each on 16 vCPUs (AMD EPYC, Intel Xeon).", "melt and quench of the insulator on the channel with PET-MAD, 10 runs (237 atoms): 1,111 to 1,862 s each on 16 vCPUs (AMD EPYC).", "r²SCAN relaxation of the stack in our DFT code, 10 runs (237 atoms): 158 to 699 s each on 16 vCPUs (AMD EPYC, Intel Xeon)."]}